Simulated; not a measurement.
{"formula": "BaSr11Al4O16F4", "space_group": "P422", "property": "piezoelectric response", "method": {"name": "r²SCAN, from the Berry phases and stresses of strained cells, the Born charges and the vibrations at Γ, at 0 K", "program": "dft", "known_error": "In our tests of r²SCAN on three crystals like wurtzite, d₃₃ was 2 to 20% from the measured one, and a soft crystal's coefficients, or those whose electrons' and atoms' parts largely cancel, can be much further off."}, "notes": ["But for a few atoms, the crystal's cell is nearly 2 copies of a smaller one. The smaller cell's bands and phonon branches are folded into this one's zone, so a gap may be direct, or a state or mode lie at Γ, only by that folding.", "The coefficients are the independent ones of one domain, in Voigt's notation, with x along a and y in the plane of a and b. e is for a held strain, and d for a free crystal. Both change sign in the inverted crystal.", "The remaining notes are on the crystal's structure and ground state.", "The gap in r²SCAN is typically 20 to 30% too narrow, by our tests."], "caution": "Some of these results are doubtful; see the notes after them.", "structure": {"cell": {"a": 6.794, "c": 11.163}, "sites": [["Ba", "1a", 0, 0, 0], ["Sr", "1b", 0, 0, 0.5], ["Sr", "1c", 0.5, 0.5, 0], ["Sr", "1d", 0.5, 0.5, 0.5], ["Sr", "8p", 0.1689, 0.3327, 0.2513], ["Al", "2e", 0.5, 0, 0], ["Al", "2f", 0.5, 0, 0.5], ["O", "8p", 0.1423, 0.3586, 0.6015], ["O", "8p", 0.1447, 0.3625, 0.8972], ["F", "2g", 0, 0, 0.2566], ["F", "2h", 0.5, 0.5, 0.2535]], "relaxed_in": "r²SCAN", "starting_structure": "a calculated one from the Materials Project"}, "values": {"largest_longitudinal_e_C_per_m2": 0.0, "largest_longitudinal_d_pC_per_N": 0.0, "largest_shear_d_pC_per_N": 0.5, "size_of_hydrostatic_d_pC_per_N": 0.0, "largest_longitudinal_g_mV_m_per_N": 0.0, "largest_thickness_coupling_k2_percent": 0.0, "largest_shear_thickness_coupling_k2_percent": 0.0, "largest_clamped_film_e31f_C_per_m2": 0.04, "largest_harvesting_figure_GPa": 0.01, "e_C_per_m2": {"e14": 0.04}, "d_pC_per_N": {"d14": 0.5}, "elastic_constants_GPa": {"C11": 159, "C12": 63.4, "C13": 65.1, "C33": 205, "C44": 70.8, "C66": 60.2}}, "ground_state": {"method": "r²SCAN", "program": "dft", "energy_above_hull_meV_per_atom": 1, "magnetic_order": "none"}, "notes_on_the_results": {"notes": ["Its symmetry allows a shear response alone, and no longitudinal one. Of e₁₄, 0.00 comes from the electrons with the atoms held, and +0.04 from the atoms' shifts.", "A plate's most nearly longitudinal thickness vibration has a coupling k² of under 0.1%, however the plate is cut. A shear thickness vibration's k² is under 0.1% in any cut.", "In a film that its substrate holds in the plane, the transverse coefficient e₃₁,f, which is the charge on its faces for a stretch in the plane, is up to 0.04 C/m² in size, with the film's normal along a. The harvesting figure e₃₁,f²/ε is under 0.1 GPa.", "The largest shear coefficient of any cut is 0.5 pC/N in size, with the field along any direction normal to c, and the shear in the plane normal to the field. The crystal isn't polar, so an equal pressure on all sides gives no polarisation.", "No total e here reaches 0.1 C/m², and two programs' values can differ by 0.02 C/m², so e and the figures that follow from it are rough."]}, "run_times": {"this_property": ["r²SCAN DFPT Γ-point phonons, permittivity and Born charges with their ground state (36 atoms, 16 k-points, further k-points of its own for the field's response): 69 s on 16 vCPUs (AMD EPYC).", "r²SCAN single point with Berry-phase polarisation (36 atoms, 48 k-points): 44 s on 4 vCPUs (AMD EPYC).", "r²SCAN single point with Berry-phase polarisation, 4 runs (36 atoms, 48 k-points): 15 to 23 s each on 16 vCPUs (AMD EPYC), summing to 72 s.", "Together these used 41 vCPU-minutes."]}}